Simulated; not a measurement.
{"formula": "TaNi2Se3", "space_group": "P2_1/m", "property": "one free layer's structure and bands, and the energy to peel it off the crystal", "method": {"name": "r²SCAN+rVV10", "program": "dft", "known_error": "Layers with moments or a Hubbard U are all but untested against measurement, and in our tests of r²SCAN+rVV10 on others its exfoliation energies lay within the wide scatter of measurements for three crystals and 35% under the one measurement for a fourth, and of gapless layers only graphene has been compared, whose work function it put 0.3 eV too low."}, "notes": ["The layer's values leave out spin–orbit coupling.", "The free layer keeps the order of spins that it has within the crystal, and no other was tried.", "r²SCAN can give a metal moments that the real one lacks, so the layer's may be false, and so may the bands that it has with them.", "The shortest contact between the crystal's layers is Se–Se.", "The layer was relaxed with about 14 Å of vacuum between its images, keeping its symmetry, and wasn't tested for distortions or unstable vibrations. Its cell is converged to about 0.3% by its stress, with any steps made between relaxations in fixed cells.", "The space group and the ground state are the bulk crystal's, as are the sizes of the errors in the later notes, though their warnings about the method hold for the layer too."], "caution": "The crystal's structure or ground state is in some doubt; see the notes after the results.", "values": {"exfoliation_energy_meV_per_Å2": 22.8, "exfoliation_energy_meV_per_atom": 69, "layer_band_gap_eV": 0.0, "layer_states_at_fermi_level_per_eV_per_atom": 0.36, "layer_work_function_eV": 5.06, "layer_magnetic_order": "antiferromagnetic", "layer_thickness_between_outermost_nuclei_Å": 3.58, "layer_strain_when_freed_percent": {"least": -0.6, "greatest": 0.2}, "layer_spacing_in_the_crystal_Å": 6.3, "shortest_contact_between_layers_Å": 3.53}, "structure": {"free_layer": {"layer_group_in_its_standard_setting": "p2_1/m11", "cell": {"a": 7.017, "b": 10.957, "gamma": 108.67}, "columns": ["element", "x", "y", "height_Å", "moment_within_its_sphere_μB"], "atoms": [["Ni", 0.3589, 0.4677, -0.779, -0.01], ["Ni", 0.8589, 0.4677, -0.779, 0.01], ["Ni", 0.1702, 0.0905, -0.005, -0.32], ["Ni", 0.6702, 0.0905, -0.005, 0.32], ["Ni", 0.3297, 0.9095, 0.005, -0.32], ["Ni", 0.8297, 0.9095, 0.005, 0.32], ["Ni", 0.1411, 0.5323, 0.779, -0.01], ["Ni", 0.6411, 0.5323, 0.779, 0.01], ["Ta", 0.4786, 0.7072, -0.159, -0.01], ["Ta", 0.9786, 0.7072, -0.159, 0.01], ["Ta", 0.0214, 0.2928, 0.159, -0.01], ["Ta", 0.5214, 0.2928, 0.159, 0.01], ["Se", 0.1686, 0.5872, -1.79, 0.01], ["Se", 0.6686, 0.5872, -1.79, -0.01], ["Se", 0.2519, 0.2539, -1.695, 0.0], ["Se", 0.7519, 0.2539, -1.695, 0.0], ["Se", 0.0791, 0.9083, -1.544, -0.01], ["Se", 0.5791, 0.9083, -1.544, 0.01], ["Se", 0.4208, 0.0917, 1.544, -0.01], ["Se", 0.9208, 0.0917, 1.544, 0.01], ["Se", 0.248, 0.7461, 1.695, 0.0], ["Se", 0.748, 0.7461, 1.695, 0.0], ["Se", 0.3314, 0.4128, 1.79, 0.01], ["Se", 0.8314, 0.4128, 1.79, -0.01]], "relaxed_in": "r²SCAN+rVV10"}, "bulk_crystal": {"cell": {"a": 6.997, "b": 3.528, "c": 9.658, "beta": 104.94}, "sites": [["Ni", "2e", 0.0571, 0.25, 0.4312], ["Ni", "2e", 0.5938, 0.25, 0.0893], ["Ta", "2e", 0.2194, 0.25, 0.7031], ["Se", "2e", 0.5767, 0.25, 0.8369], ["Se", "2e", 0.7154, 0.25, 0.4915], ["Se", "2e", 0.9486, 0.25, 0.1726]], "relaxed_in": "r²SCAN+rVV10", "starting_structure": "a calculated one, made by putting other elements into a structure from the Materials Project or the Crystallography Open Database and relaxing it with the learned potential PET-OMat"}}, "ground_state": {"method": "r²SCAN+rVV10", "program": "dft", "energy_above_hull_meV_per_atom": 14, "magnetic_order": "antiferromagnetic", "kind_of_order_is_decided_in_this_method": false}, "notes_on_the_results": {"notes": ["The cell given is the layer's magnetic one, with 2 times the area of its chemical cell.", "The remaining notes are on the crystal's structure and ground state.", "The magnetic order is undecided, since the lowest states are too close to rank with confidence. DFT often gives a metal weak moments that the real one lacks, so this one's may not be real."]}, "run_times": {"this_property": ["r²SCAN+rVV10 single point, 9 runs (24 atoms, spin-polarised): from 54 s (64 k-points, cell with vacuum) to 10 min (704 k-points) on 16 vCPUs, summing to 47 min.", "r²SCAN+rVV10 single point, 2 runs (24 atoms, 704 k-points, spin-polarised): 12 s each on one H100 GPU.", "r²SCAN+rVV10 relaxation in a fixed cell, 2 runs (24 atoms, 64 k-points, spin-polarised, cell with vacuum): 2.1 min (5 steps) and 3.1 min (6 steps) on 16 vCPUs (AMD EPYC).", "r²SCAN+rVV10 relaxation in a fixed cell, 3 runs (24 atoms, 64 k-points, spin-polarised, cell with vacuum): from 9 s (5 steps) to 9 s (4 steps) on one H100 GPU, summing to 28 s.", "r²SCAN+rVV10 single point with band energies (24 atoms, 64 k-points, bands at 104 k-points, spin-polarised, cell with vacuum): 3.4 min on 16 vCPUs (AMD EPYC).", "Together these used 15 vCPU-hours and 52 s of an H100."]}}